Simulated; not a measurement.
{"series": "AlN with n B on cation sites, in a cell of 48 formula units, as a film at -1% strain", "what_changes": "the number n", "about": "These values are gathered from the members' own records, and the series may have further members that aren't given here. A pair of members is compared in the methods that have both. The methods disagree on it if two put it in opposite orders, each by more than any stated margin, and it's otherwise too close to tell if one is within that margin. Signs are counted likewise. A percentage is null where the mean size is within the margin. Agreement between methods doesn't show that they're right.", "quantities": [{"quantity": "the wurtzite phase's gap, in eV", "methods_and_checks": ["DFT, from structures that the learned potential PET-MAD proposed. Each semilocal functional has its own relaxations, and any other method is a single point on those of r²SCAN+rVV10. A film is a bulk cell, strained from its own composition's stress-free wurtzite phase. The gap counts a defect's level. The nearest checks against measurements follow. The HSE06 gap, against AlScN, AlBN, AlYN and ZnMgO films: 12% off on 13 values (mark 10%); the changes are 39% off; 7 of 8 go the right way. This missed our marks."], "members": [{"member": "n = 0 (Al48N48)", "r²SCAN+rVV10": 5.11, "r²SCAN": 5.12, "PBEsol": 4.32, "LDA": 4.63, "HSE06": 5.85, "G₀W₀@r²SCAN": 6.65}, {"member": "n = 2 (Al46B2N48)", "r²SCAN+rVV10": 5.12, "r²SCAN": 5.13, "PBEsol": 4.34, "LDA": 4.64, "HSE06": 5.87}, {"member": "n = 4 (Al44B4N48)", "r²SCAN+rVV10": 5.13, "r²SCAN": 5.14, "PBEsol": 4.35, "LDA": 4.64, "HSE06": 5.88}, {"member": "n = 8 (Al40B8N48)", "r²SCAN+rVV10": 5.15, "r²SCAN": 5.15, "PBEsol": 4.39, "LDA": 4.63, "HSE06": 5.91}], "agreement": {"margin": 0.03, "all methods": {"on_each_member's_sign": {"agree": 4, "disagree": 0}, "on_each_pair's_order": {"agree": 0, "disagree": 0, "too_close_to_tell": 6}}, "r²SCAN against r²SCAN+rVV10": {"on_each_member's_sign": {"agree": 4, "disagree": 0}, "on_each_pair's_order": {"agree": 0, "disagree": 0, "too_close_to_tell": 6}, "mean_difference": 0.0075, "mean_absolute_difference_as_percent_of_the_mean_size": 0.1, "mean_absolute_difference_in_changes_between_members_as_percent_of_their_mean_size": null}, "PBEsol against r²SCAN+rVV10": {"on_each_member's_sign": {"agree": 4, "disagree": 0}, "on_each_pair's_order": {"agree": 1, "disagree": 0, "too_close_to_tell": 5}, "mean_difference": -0.778, "mean_absolute_difference_as_percent_of_the_mean_size": 15.2, "mean_absolute_difference_in_changes_between_members_as_percent_of_their_mean_size": null}, "LDA against r²SCAN+rVV10": {"on_each_member's_sign": {"agree": 4, "disagree": 0}, "on_each_pair's_order": {"agree": 0, "disagree": 0, "too_close_to_tell": 6}, "mean_difference": -0.493, "mean_absolute_difference_as_percent_of_the_mean_size": 9.6, "mean_absolute_difference_in_changes_between_members_as_percent_of_their_mean_size": null}, "HSE06 against r²SCAN+rVV10": {"on_each_member's_sign": {"agree": 4, "disagree": 0}, "on_each_pair's_order": {"agree": 1, "disagree": 0, "too_close_to_tell": 5}, "mean_difference": 0.75, "mean_absolute_difference_as_percent_of_the_mean_size": 14.6, "mean_absolute_difference_in_changes_between_members_as_percent_of_their_mean_size": null}}}, {"quantity": "the barrier to uniform reversal by the layered hexagonal structure, in meV per formula unit", "methods_and_checks": ["DFT, from structures that the learned potential PET-MAD proposed. Each semilocal functional has its own relaxations, and any other method is a single point on those of r²SCAN+rVV10. A film is a bulk cell, strained from its own composition's stress-free wurtzite phase. A barrier is its top over the starting state, so it leaves out the larger climb from any lower structure on the way. Barriers have no measured values. The nearest checks against measurements follow, for r²SCAN+rVV10. The steepest slope of a uniform reversal's energy against its polarisation, in stress-free cells, against alloy films' coercive fields: 4.0 times as large on 9 values (mark 50%). This missed our marks. In clamped AlScN it's 6 times. Films switch by nuclei and moving walls. That slope's relative changes, against those of coercive fields: the changes are 39% off; 12 of 14 go the right way. This met our marks."], "members": [{"member": "n = 0 (Al48N48)", "r²SCAN+rVV10": 519.0, "r²SCAN": 522.8, "PBEsol": 478.8, "LDA": 490.9, "HSE06": 514.1, "RPA@r²SCAN": 517.4}, {"member": "n = 2 (Al46B2N48)", "r²SCAN+rVV10": 498.8, "r²SCAN": 499.2, "PBEsol": 465.2, "LDA": 479.1, "HSE06": 493.5}, {"member": "n = 4 (Al44B4N48)", "r²SCAN+rVV10": 462.1, "r²SCAN": 459.7, "PBEsol": 435.7, "LDA": 451.2, "HSE06": 456.5}, {"member": "n = 8 (Al40B8N48)", "r²SCAN+rVV10": 402.9, "r²SCAN": 394.5, "PBEsol": 392.5, "LDA": 410.3, "HSE06": 398.2}], "agreement": {"margin": 2.0, "all methods": {"on_each_member's_sign": {"agree": 4, "disagree": 0}, "on_each_pair's_order": {"agree": 6, "disagree": 0}}, "r²SCAN against r²SCAN+rVV10": {"on_each_member's_sign": {"agree": 4, "disagree": 0}, "on_each_pair's_order": {"agree": 6, "disagree": 0}, "mean_difference": -1.65, "mean_absolute_difference_as_percent_of_the_mean_size": 0.8, "mean_absolute_difference_in_changes_between_members_as_percent_of_their_mean_size": 10.2}, "PBEsol against r²SCAN+rVV10": {"on_each_member's_sign": {"agree": 4, "disagree": 0}, "on_each_pair's_order": {"agree": 6, "disagree": 0}, "mean_difference": -27.7, "mean_absolute_difference_as_percent_of_the_mean_size": 5.9, "mean_absolute_difference_in_changes_between_members_as_percent_of_their_mean_size": 25.1}, "LDA against r²SCAN+rVV10": {"on_each_member's_sign": {"agree": 4, "disagree": 0}, "on_each_pair's_order": {"agree": 6, "disagree": 0}, "mean_difference": -12.8, "mean_absolute_difference_as_percent_of_the_mean_size": 3.5, "mean_absolute_difference_in_changes_between_members_as_percent_of_their_mean_size": 29.9}, "HSE06 against r²SCAN+rVV10": {"on_each_member's_sign": {"agree": 4, "disagree": 0}, "on_each_pair's_order": {"agree": 6, "disagree": 0}, "mean_difference": -5.12, "mean_absolute_difference_as_percent_of_the_mean_size": 1.1, "mean_absolute_difference_in_changes_between_members_as_percent_of_their_mean_size": 0.8}}}, {"quantity": "the barrier on the lowest free path found, in meV per formula unit", "methods_and_checks": ["DFT, from structures that the learned potential PET-MAD proposed. Each semilocal functional has its own relaxations, and any other method is a single point on those of r²SCAN+rVV10. A film is a bulk cell, strained from its own composition's stress-free wurtzite phase. A barrier is its top over the starting state, so it leaves out the larger climb from any lower structure on the way. On a free path the rows of atoms needn't reverse in step, so its barrier depends on the cell's size. The main method is r²SCAN+rVV10. The other methods have only the saddle that is highest in the main one. Barriers have no measured values. The nearest checks against measurements follow, for r²SCAN+rVV10. The steepest slope of a uniform reversal's energy against its polarisation, in stress-free cells, against alloy films' coercive fields: 4.0 times as large on 9 values (mark 50%). This missed our marks. In clamped AlScN it's 6 times. Films switch by nuclei and moving walls. That slope's relative changes, against those of coercive fields: the changes are 39% off; 12 of 14 go the right way. This met our marks."], "members": [{"member": "n = 0 (Al48N48)", "r²SCAN+rVV10": 101.4, "r²SCAN": 97.4, "PBEsol": 99.2, "LDA": 103.2, "HSE06": 98.3}, {"member": "n = 2 (Al46B2N48)", "r²SCAN+rVV10": 91.5, "r²SCAN": 87.6, "PBEsol": 89.3, "LDA": 93.0, "HSE06": 88.2}, {"member": "n = 4 (Al44B4N48)", "r²SCAN+rVV10": 89.3, "r²SCAN": 85.2, "PBEsol": 87.3, "LDA": 91.1, "HSE06": 85.7}, {"member": "n = 8 (Al40B8N48)", "r²SCAN+rVV10": 84.2, "r²SCAN": 80.2, "PBEsol": 82.2, "LDA": 86.1, "HSE06": 80.3}], "agreement": {"margin": 2.0, "all methods": {"on_each_member's_sign": {"agree": 4, "disagree": 0}, "on_each_pair's_order": {"agree": 5, "disagree": 0, "too_close_to_tell": 1}}, "r²SCAN against r²SCAN+rVV10": {"on_each_member's_sign": {"agree": 4, "disagree": 0}, "on_each_pair's_order": {"agree": 6, "disagree": 0}, "mean_difference": -4.0, "mean_absolute_difference_as_percent_of_the_mean_size": 4.4, "mean_absolute_difference_in_changes_between_members_as_percent_of_their_mean_size": 1.1}, "PBEsol against r²SCAN+rVV10": {"on_each_member's_sign": {"agree": 4, "disagree": 0}, "on_each_pair's_order": {"agree": 5, "disagree": 0, "too_close_to_tell": 1}, "mean_difference": -2.1, "mean_absolute_difference_as_percent_of_the_mean_size": 2.3, "mean_absolute_difference_in_changes_between_members_as_percent_of_their_mean_size": 1.5}, "LDA against r²SCAN+rVV10": {"on_each_member's_sign": {"agree": 4, "disagree": 0}, "on_each_pair's_order": {"agree": 5, "disagree": 0, "too_close_to_tell": 1}, "mean_difference": 1.75, "mean_absolute_difference_as_percent_of_the_mean_size": 1.9, "mean_absolute_difference_in_changes_between_members_as_percent_of_their_mean_size": 2.2}, "HSE06 against r²SCAN+rVV10": {"on_each_member's_sign": {"agree": 4, "disagree": 0}, "on_each_pair's_order": {"agree": 6, "disagree": 0}, "mean_difference": -3.48, "mean_absolute_difference_as_percent_of_the_mean_size": 3.8, "mean_absolute_difference_in_changes_between_members_as_percent_of_their_mean_size": 5.0}}}, {"quantity": "the polarisation that reverses by the layered hexagonal structure, in μC/cm²", "methods_and_checks": ["DFT, from structures that the learned potential PET-MAD proposed. Each semilocal functional has its own relaxations, and any other method is a single point on those of r²SCAN+rVV10. A film is a bulk cell, strained from its own composition's stress-free wurtzite phase. The nearest checks against measurements follow, for r²SCAN+rVV10. The polarisation, against the remanent one of AlScN, AlBN, AlYN, AlGdN, GaScN and ZnMgO films: 7% off on 15 values (mark 10%); the changes are 37% off; 6 of 6 go the right way. This met our marks."], "members": [{"member": "n = 0 (Al48N48)", "r²SCAN+rVV10": 139.8, "r²SCAN": 139.5, "PBEsol": 138.8, "LDA": 141.1}, {"member": "n = 2 (Al46B2N48)", "r²SCAN+rVV10": 141.9, "r²SCAN": 141.6, "PBEsol": 140.9, "LDA": 143.2}, {"member": "n = 4 (Al44B4N48)", "r²SCAN+rVV10": 143.5, "r²SCAN": 143.2, "PBEsol": 142.6, "LDA": 145.0}, {"member": "n = 8 (Al40B8N48)", "r²SCAN+rVV10": 147.8, "r²SCAN": 147.4, "PBEsol": 147.1, "LDA": 149.5}], "agreement": {"margin": 0.3, "all methods": {"on_each_member's_sign": {"agree": 4, "disagree": 0}, "on_each_pair's_order": {"agree": 6, "disagree": 0}}, "r²SCAN against r²SCAN+rVV10": {"on_each_member's_sign": {"agree": 4, "disagree": 0}, "on_each_pair's_order": {"agree": 6, "disagree": 0}, "mean_difference": -0.325, "mean_absolute_difference_as_percent_of_the_mean_size": 0.2, "mean_absolute_difference_in_changes_between_members_as_percent_of_their_mean_size": 1.2}, "PBEsol against r²SCAN+rVV10": {"on_each_member's_sign": {"agree": 4, "disagree": 0}, "on_each_pair's_order": {"agree": 6, "disagree": 0}, "mean_difference": -0.9, "mean_absolute_difference_as_percent_of_the_mean_size": 0.6, "mean_absolute_difference_in_changes_between_members_as_percent_of_their_mean_size": 3.9}, "LDA against r²SCAN+rVV10": {"on_each_member's_sign": {"agree": 4, "disagree": 0}, "on_each_pair's_order": {"agree": 6, "disagree": 0}, "mean_difference": 1.45, "mean_absolute_difference_as_percent_of_the_mean_size": 1.0, "mean_absolute_difference_in_changes_between_members_as_percent_of_their_mean_size": 5.5}}}]}